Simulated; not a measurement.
{"formula": "Ti3SiC2", "space_group": "P6_3/mmc", "property": "sound speeds, the Debye temperature, and rough estimates of the thermal conductivity", "method": {"name": "Christoffel's equation for sound, starting from the crystal as relaxed in vdW-DF-cx", "program": "VASP 6.6.1", "run_in": "vdW-DF-cx", "by_quantity": ["Debye temperature, longitudinal speed of sound, transverse speed of sound: vdW-DF-cx, from the elastic constants"], "in_general": "The elastic constants, from strained cells in the ground state's own method, give the speeds and the Debye temperature. Cahill's model gives the conductivity of a glass, and Slack's formula a rough one for the crystal, with no scattering calculated and the anharmonicity guessed from Poisson's ratio. In our test on 51 measured crystals, with r²SCAN's elastic constants, Slack's was typically off by a factor of 2.6, either way. The ground state's own program gives the stresses. Our own scripts fit the elastic constants to them, and apply the published formulas."}, "values": {"longitudinal_sound_speed_of_a_polycrystal_in_km/s": 9.24, "shear_sound_speed_of_a_polycrystal_in_km/s": 5.67, "Debye_mean_of_the_sound_speeds_in_km/s": 6.25, "highest_sound_speed_in_any_direction_in_km/s": 9.39, "lowest_sound_speed_in_any_direction_in_km/s": 5.37, "acoustic_impedance_of_a_polycrystal_in_MRayl": 42.3, "Debye_temperature_from_the_elastic_constants_in_K": 817, "least_lattice_thermal_conductivity_at_300_K_by_Cahill's_model_in_W/(m_K)": 1.52, "lattice_thermal_conductivity_at_300_K_by_Slack's_formula_in_W/(m_K)": null}, "structure": {"cell": {"a": 3.052, "c": 17.611}, "sites": [["Ti", "2a", 0, 0, 0], ["Ti", "4f", "1/3", "2/3", 0.135], ["Si", "2b", 0, 0, 0.25], ["C", "4f", "1/3", "2/3", 0.5722]], "relaxed_in": "vdW-DF-cx", "starting_structure": "a measured one from the Crystallography Open Database"}, "notes_on_the_results": {"notes": ["Sound, from the elastic constants by VASP's vdW-DF-cx: in a polycrystal 9.24 km/s lengthwise and 5.67 in shear, from a bulk modulus of 194 GPa, a shear modulus of 147 GPa and a density of 4.57 g/cm³. Its acoustic impedance is 42.3 MRayl.", "The three waves' speeds in km/s are 9.11, 5.94 and 5.60 along a; 8.95, 5.94 and 5.94 along c. Over all directions they range from 5.37 to 9.39.", "Debye temperature: 817 K, from a mean speed of 6.25 km/s, which is over the single crystal's directions and weights the slowest waves most.", "Cahill's model gives 1.52 W/(m K) at 300 K for the conductivity that its lattice would have as a glass, which is roughly the least that it could have.", "In vdW-DF-cx it is a metal, whose electrons carry and scatter heat, so Slack's estimate is left out."]}, "run_times": {"this_calculation": ["The learned potential PET-OMat, finite-difference Hessian to precondition DFT's relaxation, 4 runs (12 atoms): 11 to 14 s each on 4 vCPUs (Intel Xeon), summing to 51 s.", "VASP, vdW-DF-cx relaxation in a fixed cell for the elastic constants, 4 runs (12 atoms, 1,444 k-points, 3 steps): 9.3 to 25 min each on 16 vCPUs (AMD EPYC), summing to 69 min.", "Together these used 19 vCPU-hours."]}}